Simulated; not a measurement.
{"formula": "PdIn10S10", "space_group": "Pbam", "property": "band gap", "method": {"name": "HSE06, without phonons or spin–orbit coupling, but for the values that name the coupling", "program": "dft", "known_error": "In our tests on nine compounds of Pd, Pt or Ir without moments, none an oxide, fluoride or chloride, HSE06 missed the measured gap by 0.3 eV on average, either way."}, "notes": ["The change that spin–orbit coupling makes to the gap is from HSE06 made self-consistent with it.", "Coordinates of k are in the reciprocal axes of the conventional cell."], "structure": {"cell": {"a": 11.431, "b": 11.947, "c": 7.355}, "sites": [["Pd", "2a", 0, 0, 0], ["In", "4f", 0, 0.5, 0.2686], ["In", "4g", 0.1667, 0.1512, 0], ["In", "4h", 0.1422, 0.2199, 0.5], ["In", "8i", 0.1246, 0.907, 0.2493], ["S", "4g", 0.1104, 0.6094, 0], ["S", "4h", 0.075, 0.7679, 0.5], ["S", "4h", 0.2219, 0.0334, 0.5], ["S", "8i", 0.1679, 0.3246, 0.219]], "relaxed_in": "r²SCAN+rVV10", "starting_structure": "a calculated one from the Open Quantum Materials Database"}, "values": {"band_gap_eV": 0.32, "gap_type": "direct", "valence_top_at": "zone-boundary point k = (0, 0, 0.5)", "conduction_bottom_at": "zone-boundary point k = (0, 0, 0.5)", "least_direct_gap_eV": 0.32, "band_gap_with_spin_orbit_eV": 0.32, "least_direct_gap_with_spin_orbit_eV": 0.32}, "ground_state": {"method": "r²SCAN+rVV10", "program": "dft", "energy_above_hull_meV_per_atom": 49, "band_gap_eV": 0.12, "magnetic_order": "none"}, "run_times": {"this_property": ["HSE06 single point with band energies, 3 runs (42 atoms, 4 k-points): from 25 s to 36 s (both of those: bands at 4 k-points) on 32 vCPUs, summing to 90 s.", "HSE06 single point (42 atoms, 4 k-points): 20 s on 32 vCPUs (Intel Xeon).", "r²SCAN+SOC single point with band energies (42 atoms, 16 k-points, with a search for the band edges over many further k-points): 63 s on 16 vCPUs (AMD EPYC).", "HSE06+SOC single point (42 atoms, 4 k-points): 4.1 min on 32 vCPUs (Intel Xeon).", "HSE06+SOC single point with band energies, 2 runs (42 atoms, 4 k-points, bands at 4 k-points): 7.9 to 17 min each on 32 vCPUs (Intel Xeon).", "r²SCAN single point (42 atoms, 12 k-points): 26 s on 4 vCPUs (AMD EPYC).", "r²SCAN single point (42 atoms, 54 k-points): 17 s on 16 vCPUs (AMD EPYC).", "r²SCAN single point with band energies, 2 runs (42 atoms, 24 k-points): 16 s (bands at 8 k-points) and 27 s (bands at 36 k-points) on 16 vCPUs (AMD EPYC).", "Together these used 17 vCPU-hours."]}}